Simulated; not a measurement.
{"property": "migration barrier of a dopant or an impurity", "host": "Ga2O3", "host_structure": "β-phase", "guest": "S", "defect": "interstitial S", "charge": 2, "unpaired_electrons": 0, "choice_of_charge": "A rough first look in r²SCAN tried the charges +2, 0 and −2. This one was taken as the lowest of those over part of the gap. It needn't be the stable one at a given Fermi level.", "definition": "The highest point of the lowest path that was found on which the guest can travel without end in at least one direction, counted from the defect's lowest form (a form is a relaxed local minimum), at a fixed charge and spin. As for diffusion in equilibrium, the path needn't pass through that form, though a guest that starts there has to get out of it first. The guest may take a host atom's site while that atom stays beside it (within 3.3 Å for the lowest form, unless the path has a lower one, and about 4.5 Å on the way, or 0.3 Å more in the larger cell). It leaves out the energy to form the defect, and any trapping at others.", "method": "Plane-wave PAW DFT in our DFT code, on the host's r²SCAN lattice, with the supercell fixed and all atoms free. Forms were relaxed from many starts and joined by climbing-image elastic bands, in r²SCAN at 420 eV, in 90 sites with one mean-value k-point. The search then went on from its low forms and hops in 240 sites with one mean-value k-point. In all it took 217 relaxations and 202 bands in r²SCAN. r²SCAN's barrier is from single points on the deciding structures, at 520 eV with 2×2×2 k-points. HSE06's adds to each of those the change from r²SCAN to HSE06 in the 90-site cell, where both relaxed the forms and the bands. HSE06 had no search of its own. The barrier has no spin polarisation. Single points at 420 eV, with the searches' k-points, then tested the lowest form and the highest saddle against r²SCAN's triplet and, if that lay under 2.5 eV above, against a start with opposite spins. Warnings about magnetism can come from those. A charged cell has a uniform background, and no correction, which would nearly cancel in a barrier. There is no zero-point, thermal, spin–orbit or added dispersion term.", "known_errors": "Against measured barriers of interstitials, r²SCAN missed 13 in covalent semiconductors, mostly silicon, by 0.11 eV on average (at worst 0.75 too low); 5 of H, Li and He in TiO₂, SnO₂ and In₂O₃ by 0.42 eV on average (at worst 1.15 too low); and 10 loosely measured ones, most in nitrides, by 0.43 eV on average (at worst 1.15 too low). HSE06 did about as well. None was of a halogen or in HfO₂, ZrO₂ or Al₂O₃, and a measured barrier can include trapping or be along a harder direction. The search can miss a lower form or path. A second one, with other random starts and twice the effort, moved 3 of 97 barriers by over 0.1 eV. VASP, on the same structures, came within 0.02 eV of 18 r²SCAN barriers of closed-shell defects in hosts with a gap, on average, and 0.11 at worst.", "migration_barrier_eV": {"r2SCAN": 0.85, "HSE06": 0.85}, "r2SCAN_barrier_is_for_travel": "along [0 1 0]", "directions": {"about": "These are r²SCAN's as relaxed, and those by extent count from form A. Directions and planes are in the conventional cell, and stand for their equivalents, which together may span more dimensions than one path does. All but the lowest had a lighter search, and so are upper bounds.", "r2SCAN_barriers_by_extent_of_travel_eV": {"along [0 1 0]": 0.85, "within the (0 0 1) plane": 2.06, "in all three dimensions": 2.09}}, "path": {"about": "Structures and energies here are r²SCAN's as relaxed, before the final single points, and energies count from form A. A letter stands for all of a form's copies by symmetry, and a hop may be taken either way. Up to five of the lowest forms are listed, with those on the path. Other atoms than those named may lie well off their sites.", "forms": {"A": {"r2SCAN_energy_eV": 0.0, "is": "S between the sites. Nearest to the guest are 2 O at 1.62 to 1.73 Å and 1 O at 2.05 Å."}, "B": {"r2SCAN_energy_eV": 0.07, "is": "S between the sites. Nearest to the guest are 2 O at 1.59 to 1.60 Å."}, "C": {"r2SCAN_energy_eV": 0.21, "is": "S between the sites. Nearest to the guest are 2 O at 1.59 to 1.63 Å."}, "D": {"r2SCAN_energy_eV": 0.31, "is": "S between the sites. Nearest to the guest are 2 O at 1.62 to 1.67 Å."}, "E": {"r2SCAN_energy_eV": 0.32, "is": "S between the sites. Nearest to the guest are 2 O at 1.56 to 1.61 Å."}, "F": {"r2SCAN_energy_eV": 0.46, "is": "S between the sites. Nearest to the guest are 2 O at 1.56 to 1.66 Å."}}, "hops": [{"hop": 1, "between": ["B", "F"], "largest_moves": "O by 1.1 Å and S by 0.6 Å", "r2SCAN_energies_along_it_eV": [0.07, 0.17, 0.85, 0.55, 0.46], "is_the_highest": true}, {"hop": 2, "between": ["C", "F"], "largest_moves": "S by 1.1 Å", "r2SCAN_energies_along_it_eV": [0.21, 0.4, 0.64, 0.56, 0.46]}, {"hop": 3, "between": ["B", "C"], "largest_moves": "S by 1.1 Å, O by 1.0 Å and O by 0.9 Å", "r2SCAN_energies_along_it_eV": [0.07, 0.25, 0.51, 0.33, 0.21]}, {"hop": 4, "between": ["B", "B"], "largest_moves": "S by 1.1 Å", "r2SCAN_energies_along_it_eV": [0.07, 0.25, 0.5, 0.28, 0.07]}], "a_sequence_of_hops_that_repeats": [1, 2, 3, 4], "at_the_highest_saddle": "Nearest to the guest are 2 O at 1.54 to 1.63 Å.", "r2SCAN_top_of_the_lowest_path_found_that_passes_through_A_as_relaxed_eV": 1.34}, "r2SCAN_as_relaxed_by_sites_in_the_supercell_eV": {"90": 0.83, "240": 0.85, "90, for the larger cell's form and saddle": 0.83}, "structures": {"about": "The cells are the host's r²SCAN ones. The atoms are those within 4.5 Å of the guest, in Å from it, as r²SCAN relaxed them. The saddle needn't lie beside the lowest form.", "space_group": "C2/m (12)", "conventional_cell_ang": [[12.255, 0.0, 0.0], [0.0, 3.039, 0.0], [-1.386, 0.0, 5.64]], "supercell_ang": [[13.641, 0.0, -5.64], [-2.772, 9.117, 11.281], [-2.772, -9.117, 11.281]], "lowest_form": ["S 0.00 0.00 0.00", "O 1.22 -0.01 1.07", "O -0.24 1.68 -0.33", "O -0.23 -2.02 -0.30", "Ga -1.52 -0.16 1.65", "Ga -0.87 1.40 -2.14", "O 2.22 -0.15 -1.56", "Ga -0.82 -1.73 -2.03", "O -1.82 -0.16 -2.23", "Ga 2.88 -0.14 0.12", "O -2.90 -0.16 0.47", "O -0.93 1.45 2.44", "O -0.92 -1.74 2.45", "Ga -0.76 3.01 0.99", "Ga -0.75 -3.31 0.93", "O 1.15 2.89 1.65", "Ga 1.01 1.49 3.10", "O 0.52 1.36 -3.34", "O 0.52 -1.66 -3.32", "Ga 0.99 -1.81 3.13", "O 1.16 -3.19 1.68", "Ga 2.49 2.89 0.32", "O 2.08 2.87 -1.47", "Ga 2.44 1.39 -2.69", "O 3.58 1.44 0.61", "O -2.65 2.86 0.59", "O 3.55 -1.72 0.63", "Ga 2.43 -1.69 -2.69", "Ga 2.46 -3.18 0.32", "Ga -3.78 1.44 0.22", "O 2.10 -3.18 -1.47", "O 0.69 -0.15 4.06", "O -1.85 2.92 -2.30", "Ga -3.78 -1.76 0.22", "O -2.66 -3.19 0.60", "O -1.85 -3.22 -2.32", "O -3.01 -0.15 3.19", "O -0.38 4.46 -0.21"], "highest_saddle": ["S 0.00 0.00 0.00", "O -0.16 -1.08 1.09", "O 1.59 0.29 -0.20", "Ga -1.32 -0.80 -1.73", "Ga -1.05 0.87 2.24", "Ga -1.15 2.23 -0.85", "O -2.21 0.74 -1.29", "O -0.76 2.37 0.96", "O 0.32 -0.94 -2.54", "Ga 2.33 0.63 1.64", "O 0.87 0.73 2.75", "Ga 2.22 -1.02 -1.72", "O 0.24 2.10 -2.15", "O 1.79 -2.42 -0.44", "O -2.84 0.68 1.63", "O -2.10 -2.34 -1.21", "Ga -1.00 -2.49 2.15", "Ga 2.18 -2.42 1.37", "Ga 2.13 2.28 -1.70", "O -1.16 -0.82 3.41", "O 3.23 -0.92 1.69", "O 2.32 0.65 -2.91", "O 0.93 -2.44 2.78", "Ga 0.46 0.61 -3.78", "O -2.84 -2.35 1.65", "O -0.63 -3.90 0.87", "O 1.75 3.67 -0.40", "Ga -1.06 -3.85 -0.91", "Ga -3.87 -0.84 1.38", "O 3.22 2.19 1.64", "O -1.51 0.58 -3.92", "O 4.04 -0.87 -1.20", "Ga 0.72 -0.86 4.17", "O -1.17 2.26 3.54", "Ga -4.10 0.71 -1.52", "O -2.12 3.74 -1.21", "O -4.37 -0.84 -0.38", "Ga -1.03 3.85 2.05"]}, "warnings_in_any_run_including_those_set_aside": {"cutoff_below_recommended": "The cutoff of 420 eV is below the recommended 500 eV.", "neb_end_point": "The last end point is at least 0.073 eV higher than another geometry on the same side of the energy maximum, so the barrier from this end point is underestimated.", "barrier_in_doubt": "The path is highest at an end point, so it has no barrier, to the accuracy of force_tolerance."}, "run_times": ["a first look at one charge, with several r²SCAN relaxations side by side, in our DFT code (91 atoms): 283 s on 16 vCPUs (AMD EPYC).", "a stretch of the search, which is many r²SCAN relaxations and elastic bands, in our DFT code, 8 runs (91 to 241 atoms): 919 to 7,564 s each on 16 vCPUs (AMD EPYC).", "r²SCAN single point, in our DFT code, 2 runs (91 atoms): 18 to 21 s each on 16 vCPUs (AMD EPYC).", "r²SCAN single point, at the higher cutoff and on the finer mesh, in our DFT code, 5 runs (241 atoms): 171 to 289 s each on 16 vCPUs (AMD EPYC).", "relaxations in r²SCAN and then in HSE06, in our DFT code, 2 runs (91 atoms): 102 to 126 s each on 16 vCPUs (AMD EPYC).", "elastic bands in r²SCAN and then in HSE06, with their ends' relaxations, in our DFT code, 3 runs (91 atoms): 346 to 556 s each on 16 vCPUs (AMD EPYC).", "HSE06 single point, in our DFT code (91 atoms): 73 s on 16 vCPUs (AMD EPYC).", "r²SCAN single points that test a closed shell against spin-polarised states, in our DFT code, 3 runs (91 to 241 atoms): 48 to 294 s each on 16 vCPUs (AMD EPYC)."]}